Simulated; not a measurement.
{"formula": "Sr2MnAlO5", "space_group": "Ima2", "property": "phonon spectrum", "method": {"name": "harmonic phonons by finite displacements in r²SCAN+U", "program": "The DFT code for the forces and phonopy 4.13 for the interpolation, with our own scripts for the force constants and sums", "known_error": "In our tests of r²SCAN on magnetic insulators, mostly with a U, the highest optical frequency at Γ, without any longitudinal shift, was typically 1% from the measured one and at worst 35% (17 crystals), and the entropy, which lacks the spins' part, up to 22% too low (4)."}, "notes": ["The force constants are from frozen waves at 5 distinct wavevectors, on a superlattice that is at least 10 Å across.", "The LO–TO splitting is from Born charges and ε∞ found by perturbation theory with PBEsol+U, on the crystal as relaxed in PBEsol+U, with a U of 3.9 eV on Mn, so the longitudinal modes and the highest frequency are less sure than the rest.", "The optical frequencies at Γ are without the shift of the longitudinal modes.", "The sums over the modes are given whether or not the crystal survives to each temperature, and leave out anharmonicity, thermal expansion and the spins' part.", "An instability between the calculated wavevectors could be missed, as could a weak one to a uniform strain.", "The Debye temperature is that of a Debye spectrum with the same mean frequency, and can lie far from the usual one, which rests on the sound waves.", "The dispersion's lines are in the reciprocal axes of the conventional cell, and run from Γ up to the wave that doubles the primitive cell. A point with * is interpolated, which is least sure for the lowest branches, and can make a real mode imaginary. At ζ = 0 the longitudinal modes have their shift for that direction.", "Wavevectors q are in the reciprocal axes of the conventional cell. After ≡ comes the shortest equivalent one.", "The remaining notes are on the crystal's structure and ground state.", "In our tests on oxides, the gap in r²SCAN with a U missed measured ones by 0.5 eV on average, and was about as often too wide as too narrow.", "r²SCAN+U can choose the wrong magnetic order, or give one to a crystal that really has none."], "caution": "The crystal's structure or ground state is in some doubt; see the notes after the results.", "values": {"has_imaginary_modes": false, "highest_frequency_cm-1": 863, "optical_frequencies_at_gamma_cm-1": [114, 118, 122, 123, 137, 138, 148, 148, 157, 161, 173, 179, 183, 186, 188, 194, 201, 216, 229, 242, 252, 254, 285, 287, 291, 296, 322, 334, 349, 354, 373, 379, 387, 389, 418, 420, 428, 447, 472, 486, 512, 533, 553, 588, 665, 705, 729, 778, 784, 788, 813], "highest_longitudinal_frequency_at_gamma_cm-1": 856, "frequencies_at_zone_boundary_cm-1": {"q = (0, 1/2, 1/2)": [51, 78, 99, 101, 104, 113, 127, 133, 134, 144, 152, 156, 159, 165, 183, 195, 205, 226, 229, 237, 240, 243, 264, 272, 300, 307, 311, 318, 321, 331, 334, 343, 346, 351, 352, 359, 375, 386, 425, 442, 487, 496, 525, 527, 571, 572, 648, 649, 699, 718, 770, 785, 817, 817], "q = (1/2, 1/2, 0)": [57, 75, 98, 102, 104, 122, 122, 125, 132, 135, 141, 142, 169, 175, 180, 187, 192, 210, 218, 229, 231, 232, 249, 266, 278, 280, 287, 292, 297, 309, 340, 341, 353, 357, 369, 386, 414, 427, 438, 458, 458, 484, 486, 486, 524, 598, 662, 700, 718, 735, 778, 780, 796, 830], "q = (0, 0, 1) ≡ (1, 0, 0)": [57, 62, 93, 94, 103, 115, 123, 125, 129, 136, 148, 149, 166, 168, 177, 185, 185, 187, 214, 221, 228, 236, 237, 244, 263, 290, 291, 305, 310, 325, 328, 348, 354, 376, 382, 384, 420, 421, 429, 444, 459, 472, 486, 519, 534, 554, 589, 653, 728, 737, 765, 778, 813, 863], "q = (1/2, 0, 1/2)": [66, 66, 105, 105, 117, 117, 132, 132, 144, 144, 151, 151, 170, 170, 186, 186, 205, 205, 235, 235, 241, 241, 254, 254, 287, 287, 300, 300, 320, 320, 342, 342, 351, 351, 367, 367, 400, 400, 436, 436, 479, 479, 493, 493, 560, 560, 672, 672, 712, 712, 789, 789, 824, 824]}, "dispersion_cm-1": {"(ζ, 0, 0)": {"ζ = 0": [0, 0, 0, 115, 118, 122, 137, 138, 143, 148, 148, 157, 161, 173, 179, 183, 186, 188, 194, 216, 221, 229, 241, 254, 280, 287, 291, 296, 298, 322, 334, 349, 354, 373, 385, 387, 418, 420, 428, 447, 456, 472, 486, 517, 533, 553, 588, 665, 705, 729, 779, 784, 813, 856], "ζ = 1/2*": [38, 39, 60, 105, 107, 123, 129, 133, 138, 142, 151, 154, 161, 165, 181, 185, 185, 189, 207, 218, 225, 229, 238, 252, 271, 286, 291, 299, 310, 323, 330, 348, 354, 375, 383, 385, 419, 421, 428, 446, 458, 472, 486, 518, 533, 553, 588, 658, 720, 728, 777, 778, 813, 860], "ζ = 1": [57, 62, 93, 94, 103, 115, 123, 125, 129, 136, 148, 149, 166, 168, 177, 185, 185, 187, 214, 221, 228, 236, 237, 244, 263, 290, 291, 305, 310, 325, 328, 348, 354, 376, 382, 384, 420, 421, 429, 444, 459, 472, 486, 519, 534, 554, 589, 653, 728, 737, 765, 778, 813, 863]}, "(0, ζ, 0)": {"ζ = 0": [0, 0, 0, 114, 118, 122, 123, 137, 138, 148, 149, 157, 161, 173, 181, 183, 186, 188, 194, 201, 226, 235, 241, 252, 254, 285, 287, 291, 298, 322, 338, 354, 373, 379, 387, 389, 418, 420, 424, 428, 449, 472, 486, 512, 533, 584, 634, 705, 719, 729, 779, 784, 788, 829], "ζ = 1/2*": [56, 78, 99, 99, 103, 114, 124, 128, 131, 139, 141, 147, 160, 175, 184, 186, 194, 209, 216, 230, 230, 237, 243, 267, 279, 283, 289, 290, 294, 309, 339, 343, 353, 353, 373, 385, 417, 420, 447, 449, 461, 484, 486, 486, 524, 598, 664, 690, 728, 740, 770, 779, 802, 830], "ζ = 1": [57, 62, 93, 94, 103, 115, 123, 125, 129, 136, 148, 149, 166, 168, 177, 185, 185, 187, 214, 221, 228, 236, 237, 244, 263, 290, 291, 305, 310, 325, 328, 348, 354, 376, 382, 384, 420, 421, 429, 444, 459, 472, 486, 519, 534, 554, 589, 653, 728, 737, 765, 778, 813, 863]}, "(0, 0, ζ)": {"ζ = 0": [0, 0, 0, 114, 118, 123, 128, 137, 138, 148, 148, 161, 171, 173, 179, 183, 186, 194, 201, 210, 216, 229, 242, 252, 254, 285, 289, 291, 296, 324, 334, 349, 373, 379, 380, 387, 389, 418, 428, 439, 447, 472, 488, 512, 553, 588, 642, 665, 705, 731, 784, 788, 813, 816], "ζ = 1/2*": [58, 71, 104, 106, 120, 122, 124, 133, 138, 148, 153, 153, 159, 180, 188, 190, 200, 202, 234, 236, 240, 245, 251, 256, 282, 294, 299, 301, 317, 319, 343, 346, 349, 349, 368, 369, 390, 410, 428, 441, 475, 483, 492, 493, 560, 560, 668, 684, 688, 733, 772, 800, 824, 825], "ζ = 1": [57, 62, 93, 94, 103, 115, 123, 125, 129, 136, 148, 149, 166, 168, 177, 185, 185, 187, 214, 221, 228, 236, 237, 244, 263, 290, 291, 305, 310, 325, 328, 348, 354, 376, 382, 384, 420, 421, 429, 444, 459, 472, 486, 519, 534, 554, 589, 653, 728, 737, 765, 778, 813, 863]}}, "density_of_states": {"bin_width_cm-1": 50, "percent_of_modes": [0, 5, 14, 11, 11, 9, 8, 9, 6, 5, 4, 2, 1, 3, 4, 4, 4, 0]}, "mean_frequency_cm-1": 344, "mean_frequency_by_element_cm-1": {"Sr": 149, "Mn": 266, "Al": 482, "O": 410}, "debye_temperature_of_the_mean_frequency_K": 660, "widest_gap_cm-1": 22, "branch_groups": [{"branches": 50, "range_cm-1": [0, 743], "kinetic_energy_percent": {"O": 54, "Sr": 24, "Mn": 12}}, {"branches": 4, "range_cm-1": [765, 863], "kinetic_energy_percent": {"O": 69, "Al": 30}}], "zero_point_energy_meV_per_atom": 64.0, "vibrational_free_energy_meV_per_atom": {"50 K": 64, "100 K": 62, "200 K": 52, "298 K": 35, "600 K": -55, "1000 K": -230}, "vibrational_entropy_J_per_K_mol_atoms": {"50 K": 1.3, "100 K": 5.1, "200 K": 13.6, "298 K": 20.6, "600 K": 35.7, "1000 K": 47.9}, "isochoric_heat_capacity_J_per_K_mol_atoms": {"50 K": 3.1, "100 K": 8.5, "200 K": 15.8, "298 K": 19.4, "600 K": 23.2, "1000 K": 24.3}, "isochoric_specific_heat_at_298_K_J_per_g_K": 0.518, "mean_on_site_force_constant_N_per_m": {"Sr": 137, "Mn": 284, "Al": 452, "O": 196}, "rms_displacement_along_one_axis_at_298_K_Å": {"Sr": 0.079, "Mn": 0.079, "Al": 0.068, "O": 0.088}, "rms_displacement_along_one_axis_at_0_K_Å": {"Sr": 0.039, "Mn": 0.04, "Al": 0.043, "O": 0.058}, "rms_displacement_by_axis_at_298_K_Å": {"Sr": {"a": 0.073, "b": 0.08, "c": 0.084}, "Mn": {"a": 0.112, "b": 0.055, "c": 0.054}, "Al": {"a": 0.069, "b": 0.068, "c": 0.067}, "O": {"a": 0.092, "b": 0.087, "c": 0.085}}}, "structure": {"cell": {"a": 15.853, "b": 5.549, "c": 5.356}, "sites": [["Sr", "8c", 0.1144, 0.0157, 0], ["Mn", "4a", 0, 0, 0.4969], ["Al", "4b", 0.25, 0.5732, 0.0316], ["O", "4b", 0.25, 0.657, 0.3524], ["O", "8c", 0.0065, 0.7481, 0.248], ["O", "8c", 0.15, 0.0531, 0.4809]], "relaxed_in": "r²SCAN+U (U = 1.7 eV on Mn)", "starting_structure": "a guess, made by putting other elements into another crystal's structure, and relaxing or resizing it with learned potentials"}, "ground_state": {"method": "r²SCAN+U", "program": "dft", "energy_above_hull_meV_per_atom": 3, "magnetic_order": "antiferromagnetic"}, "notes_on_the_results": {"notes": ["The zone's boundary is listed only where a wave doubles the cell. The softest mode there has 43% of its kinetic energy on Mn, 41% on Sr and 12% on O. Mn moves furthest.", "The forces are those of its calculated antiferromagnetic order at 0 K.", "The remaining notes are on the crystal's structure and ground state.", "Against the structure on which the magnetic orders were first compared, the lowest one's relaxation strains the crystal by up to 2.3% and shifts atoms by up to 0.07 Å."]}, "run_times": {"this_property": ["r²SCAN+U single point, 130 runs (spin-polarised): from 21 s (18 atoms, 120 k-points) to 82 s (36 atoms, 60 k-points) on 16 vCPUs (AMD EPYC), summing to 1.9 h.", "PBEsol+U single point, 4 runs (18 atoms, spin-polarised): from 11 s (24 k-points, light settings) to 20 s (36 k-points) on 4 vCPUs (AMD EPYC), summing to 60 s.", "PBEsol+U single point (18 atoms, 200 k-points, spin-polarised): 22 s on 16 vCPUs (AMD EPYC).", "PBEsol+U search for the lowest filling of the orbitals, 2 runs (18 atoms, spin-polarised, light settings): 8 s (9 k-points) and 9 s (15 k-points) on 4 vCPUs (AMD EPYC).", "PBEsol+U relaxation (18 atoms, 36 k-points, spin-polarised, 6 steps): 15 s on 16 vCPUs (AMD EPYC).", "PBEsol+U single point with band energies, 2 runs (18 atoms, 200 k-points, spin-polarised): 19 s (bands at 6 k-points) and 35 s (bands at 88 k-points) on 16 vCPUs (AMD EPYC).", "PBEsol+U DFPT permittivity and Born charges with their ground state (18 atoms, 120 k-points, further k-points of its own for the field's response, spin-polarised): 98 s on 16 vCPUs (AMD EPYC).", "phonopy, phonon spectrum and thermal properties from given force constants (18 atoms): 8 s on 4 vCPUs (AMD EPYC).", "phonopy, phonon density of states from given force constants (18 atoms): 4 s on 4 vCPUs (AMD EPYC).", "phonopy, phonon dispersion from given force constants (18 atoms): 2 s on 4 vCPUs (AMD EPYC).", "Together these used 31 vCPU-hours."]}}